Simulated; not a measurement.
{"material": "Ba₀.₅Pb₀.₅GeO₃/La₀.₅Y₀.₅Al₀.₅Ga₀.₅O₃ on SrTiO₃(001)", "family": "junctions of perovskite oxides", "design": {"substrate": "SrTiO3", "face": "001", "first": "Ba0.5Pb0.5GeO3", "second": "La0.5Y0.5Al0.5Ga0.5O3"}, "method": "PAW at 520 eV. Each layer is relaxed in r²SCAN as a strained bulk crystal. Its band edges are those of a dielectric-dependent hybrid, which is PBE0 with its share of exact exchange set once to the inverse of the layer's electronic permittivity in r²SCAN. r²SCAN adds the shifts from a finer k-mesh and from spin–orbit coupling. The potentials at the atoms of an r²SCAN superlattice line up the two layers, whose middles are held while the interfaces relax, and the barriers are the mean of its two interfaces'.", "check_against_measurements": {"summary": "The barrier for holes was compared with five measured junctions (Schafranek et al., 2011; Treske et al., 2015; Baniecki et al., 2017; Kim et al., 2019; Hoffmann et al., 2026), which are too few for a verdict. Two of the five are photoemission values that their authors think 0.3 and 0.4 eV too small, and two more junctions were left out since laboratories disagree. Its mean error was 0.58 eV in a value, more than the measured values' mean size of 0.34 eV, and 0.43 eV in a change between two junctions, which beats predicting no change (0.73 eV) only through one of the five. Two barriers calculated as 1.1 eV were measured as 0.16 and 0.30 eV, and one calculated as −0.54 eV as 0.15 eV. HSE06, which hadn't been chosen beforehand, did better on the same five, with 0.37 eV in a value and 0.16 eV in a change. The barrier for electrons did worse than predicting no change, with a mean error of 1.2 eV on six junctions, whose values were derived from valence offsets and gaps, or from tunnelling fits that their authors call underestimates (Kim et al., 2017 and 2019; Cho et al., 2021). Alloys and the gaps are unchecked.", "properties": {"barrier for holes": {"bar": "missed, with too few cases, an error in a change of 0.43 eV, against a bar of 0.35 and 0.73 for predicting no change, and an error in a value of 0.58 eV, against a bar of 0.17", "least_change_taken_as_resolved": "0.75 eV"}}, "failed": {"barrier for electrons": "an error in a change of 0.83 eV, against a bar of 0.13 and 0.27 for predicting no change"}}, "no_result": "A layer has next to no gap in r²SCAN, so it has no permittivity to set the hybrid by.", "run_times": ["r²SCAN relaxation of a strained layer in the DFT code, 4 runs (20 atoms): 26 to 91 s each on 16 vCPUs (AMD EPYC, Intel Xeon).", "r²SCAN bands and permittivity of a strained layer in the DFT code, with no result: 8 s on 16 vCPUs (AMD EPYC).", "r²SCAN bands and permittivity of a strained layer in the DFT code (20 atoms): 59 s on 16 vCPUs (AMD EPYC).", "r²SCAN relaxation of the superlattice (120 atoms): 173 s on 16 vCPUs (AMD EPYC)."]}